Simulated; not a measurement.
{"material": "amorphous Hf₀.₆B₀.₄O₁.₈ on InGaAs₂", "family": "amorphous insulators on silicon, germanium and other cubic channels", "design": {"channel": "InGaAs2", "host": "Hf", "guest": "B", "share": 0.4, "nitrogen": 0}, "what": "one periodic stack of amorphous Hf₀.₆B₀.₄O₁.₈ and InGaAs₂(001), with two interfaces", "formula": "Ga24Hf33In24As40B22O111", "method": "A stack is periodic, with two abrupt interfaces on InGaAs₂(001), and has no native oxide, interlayer, hydrogen or fixed charge. Both of the channel's faces end in Ga and In. The insulator has just enough extra anions to take the electrons of the faces' cut bonds. The channel is an unstrained, ordered cell of eight atoms, and not a random alloy. The insulator was melted and quenched between the faces by the learned potential PET-MAD, with every mass set to 25 u, under restraints that keep the channel whole, its back bonds free of anions, the anions apart and the film unpolarised. Then r²SCAN relaxed it for up to about eight steps at one k-point, with the channel's inner planes held, and lined up the two sides by the potentials at their atoms. The insulator's edges are medians over 6 cells of the glass alone, which PET-MAD quenched and r²SCAN relaxed. They are from PBE0 with 1/ε∞ of exact exchange, in one snapshot of PET-MAD's zero-point and 300 K vibrations. The channel's edges are HSE06's at r²SCAN's lattice, with the valence edge raised as spin–orbit coupling raises r²SCAN's. The code is our DFT code, but for the channel's lattice and spin–orbit shift and the glass's ε∞, which are VASP's.", "check_against_measurements": {"summary": "This method failed its check, against internal photoemission from one group on 12 channels and photoemission from seven groups on silicon. Between channels, a change in the insulator's conduction edge over the channel's valence edge was 0.68 eV off (root mean square), where 0.5 was allowed and predicting no change gives 0.70. A change of insulator was 0.69 eV off for electrons, against 0.64, and 0.87 for holes, against 0.92. Without silica, both were about twice as far off as predicting no change. Against internal photoemission, the conduction edges of insulators other than silica lay 0.5 eV too low on silicon, on average, and 0.5 eV too high on germanium. Barriers for holes were 0.7 eV too high on average, and Al₂O₃'s and HfO₂'s on silicon 0.9 to 2.3 eV too high. Nine of the alloy channels weren't compared, SiGe among them. The channel's gap, which the barrier for electrons subtracts, is unchecked, as are the density, the permittivity and the bonds.", "properties": {}}, "caveats": ["The potential feels no long-range field, and it sets where the ions near the interface end up, and so the interface's dipole. Melting eight pairs again in r²SCAN moved their mean barriers by up to 0.7 eV, and the standard errors leave that out.", "A stack has a gap if r²SCAN gives it over 0.3 eV at its one k-point. The others are averaged in, and the mean is unsound if they are the majority.", "By our own rule, a cell is partly crystallised if its cations' strongest Bragg peak is over half a perfect crystal's. Glassy ones have 0.15 to 0.4 of it, and some lie between.", "The hybrid's gaps of these glasses can miss those of real films by about 2 eV either way. Silica's is 9.9 eV against a measured 8.9 (Afanas'ev and Stesmans, 2000)."], "against_photoemission": "This very pair wasn't compared. In the check's HfO₂ on InGaAs₂, the insulator's conduction edge over the channel's valence edge is within 0.1 eV of one group's measured value, and the barrier for holes is 0.55 eV above what follows from that group's gap of the insulator. This design may miss by another amount.", "this_stack": {"electron_barrier_ev": 3.628, "hole_barrier_ev": 2.863, "r2scan_gap_at_one_k_point_ev": 1.508}, "mean_of_all_stacks": {"electron_barrier_ev": 3.467, "hole_barrier_ev": 3.024, "percent_with_a_gap": 100.0}, "partly_crystallised": false, "strongest_bragg_peak_of_the_cations": 0.188, "mean_atom_of_the_channel_faces": {"bonds_to_insulator_anions": 2.375, "bonds_to_insulator_cations": 0.062, "bonds_along_the_face": 0.0, "share_with_under_four_bonds": 0.0}, "largest_force_left_ev_angstrom": 0.455, "quench_ps": 13.8, "structure_from_learned_potential": {"lattice_angstrom": [[11.782, 0.0, 0.0], [0.0, 11.782, 0.0], [0.0, 0.0, 33.139]], "sites_fractional": [["Ga", 0.9883, 0.99, 0.4403], ["In", 0.2997, 0.2885, 0.4448], ["Ga", 0.0116, 0.4967, 0.4423], ["In", 0.2311, 0.7504, 0.4564], ["Ga", 0.4886, 0.0009, 0.4408], ["In", 0.7126, 0.2319, 0.4492], ["Ga", 0.5079, 0.5023, 0.4384], ["In", 0.7265, 0.7204, 0.4335], ["As", 0.1276, 0.3711, 0.401], ["As", 0.3887, 0.1353, 0.3969], ["As", 0.1137, 0.866, 0.4003], ["As", 0.3749, 0.6337, 0.4048], ["As", 0.6147, 0.369, 0.3964], ["As", 0.8754, 0.1343, 0.4043], ["As", 0.6016, 0.8711, 0.3987], ["As", 0.8904, 0.6146, 0.3984], ["Ga", 0.9997, 0.2503, 0.3572], ["In", 0.2473, 0.9988, 0.357], ["Ga", 0.9997, 0.748, 0.355], ["In", 0.2523, 0.5049, 0.3561], ["Ga", 0.5012, 0.2513, 0.3519], ["In", 0.7495, 0.9992, 0.3582], ["Ga", 0.4903, 0.7466, 0.3554], ["In", 0.7505, 0.4957, 0.3543], ["As", 0.1151, 0.125, 0.3111], ["As", 0.385, 0.375, 0.3111], ["As", 0.1151, 0.625, 0.3111], ["As", 0.385, 0.875, 0.3111], ["As", 0.6151, 0.125, 0.3111], ["As", 0.885, 0.375, 0.3111], ["As", 0.6151, 0.625, 0.3111], ["As", 0.885, 0.875, 0.3111], ["Ga", 0.0, 0.0, 0.2666], ["In", 0.25, 0.25, 0.2666], ["Ga", 0.0, 0.5, 0.2666], ["In", 0.25, 0.75, 0.2666], ["Ga", 0.5, 0.0, 0.2666], ["In", 0.75, 0.25, 0.2666], ["Ga", 0.5, 0.5, 0.2666], ["In", 0.75, 0.75, 0.2666], ["As", 0.1151, 0.375, 0.2222], ["As", 0.385, 0.125, 0.2222], ["As", 0.1151, 0.875, 0.2222], ["As", 0.385, 0.625, 0.2222], ["As", 0.6151, 0.375, 0.2222], ["As", 0.885, 0.125, 0.2222], ["As", 0.6151, 0.875, 0.2222], ["As", 0.885, 0.625, 0.2222], ["Ga", 0.0, 0.25, 0.1778], ["In", 0.25, 0.0, 0.1778], ["Ga", 0.0, 0.75, 0.1778], ["In", 0.25, 0.5, 0.1778], ["Ga", 0.5, 0.25, 0.1778], ["In", 0.75, 0.0, 0.1778], ["Ga", 0.5, 0.75, 0.1778], ["In", 0.75, 0.5, 0.1778], ["As", 0.1151, 0.125, 0.1333], ["As", 0.385, 0.375, 0.1333], ["As", 0.1151, 0.625, 0.1333], ["As", 0.385, 0.875, 0.1333], ["As", 0.6151, 0.125, 0.1333], ["As", 0.885, 0.375, 0.1333], ["As", 0.6151, 0.625, 0.1333], ["As", 0.885, 0.875, 0.1333], ["Ga", 0.0003, 0.9928, 0.089], ["In", 0.257, 0.244, 0.0905], ["Ga", 0.0053, 0.4978, 0.0886], ["In", 0.2543, 0.7468, 0.0867], ["Ga", 0.4974, 0.0029, 0.0887], ["In", 0.7555, 0.2484, 0.0896], ["Ga", 0.5044, 0.5027, 0.0882], ["In", 0.7548, 0.7493, 0.0859], ["As", 0.1338, 0.3766, 0.0471], ["As", 0.3847, 0.1254, 0.0432], ["As", 0.1189, 0.8778, 0.0427], ["As", 0.3895, 0.6167, 0.0411], ["As", 0.6355, 0.3879, 0.046], ["As", 0.89, 0.1218, 0.0455], ["As", 0.6177, 0.8865, 0.0417], ["As", 0.8994, 0.622, 0.0407], ["Ga", 0.0178, 0.2475, 0.0078], ["In", 0.2285, 0.0217, 0.9948], ["Ga", 0.0606, 0.7056, 0.0011], ["In", 0.277, 0.466, 0.993], ["Ga", 0.5126, 0.2607, 0.0084], ["In", 0.7228, 0.0466, 0.9999], ["Ga", 0.4693, 0.7833, 0.005], ["In", 0.7641, 0.5041, 0.9935], ["O", 0.2657, 0.6362, 0.5092], ["O", 0.8073, 0.7704, 0.4923], ["O", 0.3394, 0.5637, 0.5706], ["O", 0.8044, 0.3038, 0.7295], ["O", 0.8725, 0.4955, 0.9399], ["Hf", 0.6323, 0.7202, 0.9178], ["O", 0.0583, 0.4037, 0.6085], ["O", 0.4408, 0.5577, 0.8289], ["O", 0.4514, 0.5395, 0.9009], ["O", 0.168, 0.9031, 0.9421], ["O", 0.5924, 0.2501, 0.8155], ["O", 0.1596, 0.6, 0.9774], ["O", 0.1213, 0.587, 0.4683], ["Hf", 0.2354, 0.4043, 0.5794], ["B", 0.8819, 0.7029, 0.8772], ["O", 0.4885, 0.7633, 0.9481], ["O", 0.9188, 0.0748, 0.863], ["O", 0.3645, 0.9533, 0.4687], ["O", 0.4734, 0.6663, 0.7593], ["Hf", 0.5968, 0.5946, 0.7954], ["O", 0.1294, 0.386, 0.8138], ["B", 0.1811, 0.5548, 0.5025], ["O", 0.6832, 0.1411, 0.7428], ["O", 0.3616, 0.0488, 0.6298], ["Hf", 0.7587, 0.468, 0.8922], ["B", 0.5164, 0.869, 0.7056], ["O", 0.69, 0.7305, 0.7963], ["O", 0.4307, 0.3894, 0.4734], ["O", 0.4558, 0.6678, 0.5234], ["Hf", 0.1929, 0.237, 0.922], ["Hf", 0.8288, 0.8071, 0.8048], ["Hf", 0.4303, 0.9823, 0.7711], ["O", 0.2638, 0.0258, 0.7457], ["Hf", 0.2001, 0.0804, 0.6012], ["O", 0.3089, 0.4377, 0.6336], ["O", 0.3683, 0.9598, 0.8948], ["Hf", 0.9287, 0.2369, 0.859], ["O", 0.3894, 0.8316, 0.7884], ["O", 0.4442, 0.5657, 0.6675], ["O", 0.4399, 0.3676, 0.9767], ["O", 0.612, 0.1773, 0.9762], ["Hf", 0.2834, 0.4662, 0.8198], ["O", 0.8738, 0.8164, 0.864], ["Hf", 0.4872, 0.0144, 0.5866], ["O", 0.2, 0.2458, 0.5984], ["Hf", 0.2885, 0.0177, 0.683], ["Hf", 0.3185, 0.4699, 0.6965], ["O", 0.1193, 0.5606, 0.7643], ["B", 0.4761, 0.595, 0.8663], ["O", 0.2565, 0.6982, 0.9085], ["O", 0.3025, 0.1006, 0.9429], ["O", 0.1109, 0.0723, 0.4659], ["B", 0.2144, 0.6171, 0.7522], ["O", 0.6884, 0.2168, 0.6793], ["B", 0.9604, 0.4213, 0.9493], ["O", 0.2001, 0.1529, 0.6708], ["O", 0.9399, 0.4267, 0.4838], ["O", 0.9636, 0.7129, 0.5335], ["O", 0.3742, 0.3515, 0.8519], ["O", 0.0625, 0.4366, 0.9318], ["O", 0.4443, 0.1181, 0.7065], ["O", 0.5692, 0.4781, 0.5516], ["O", 0.2524, 0.619, 0.7135], ["B", 0.0574, 0.8659, 0.9396], ["O", 0.5774, 0.8076, 0.6797], ["O", 0.5032, 0.2124, 0.8978], ["O", 0.3302, 0.0363, 0.5572], ["Hf", 0.3293, 0.8303, 0.9308], ["O", 0.8091, 0.0014, 0.6692], ["Hf", 0.4497, 0.3768, 0.9152], ["Hf", 0.4706, 0.4822, 0.609], ["Hf", 0.8793, 0.0498, 0.6172], ["O", 0.5322, 0.655, 0.6072], ["O", 0.94, 0.6835, 0.7968], ["Hf", 0.6583, 0.0406, 0.6856], ["B", 0.8598, 0.6882, 0.5205], ["O", 0.7882, 0.9664, 0.7937], ["O", 0.4897, 0.8435, 0.6004], ["O", 0.6281, 0.3777, 0.9179], ["O", 0.2957, 0.1452, 0.8767], ["B", 0.9638, 0.3895, 0.583], ["O", 0.6827, 0.4841, 0.8372], ["Hf", 0.5195, 0.3339, 0.5238], ["Hf", 0.7505, 0.3131, 0.6248], ["O", 0.6726, 0.5855, 0.9488], ["O", 0.1736, 0.4603, 0.5246], ["O", 0.9475, 0.9248, 0.4936], ["Hf", 0.4509, 0.1982, 0.8389], ["Hf", 0.6713, 0.2014, 0.917], ["B", 0.558, 0.7562, 0.5861], ["O", 0.8558, 0.4107, 0.5942], ["O", 0.0793, 0.2477, 0.8815], ["O", 0.8932, 0.3094, 0.6635], ["O", 0.5848, 0.0951, 0.4737], ["O", 0.9869, 0.3363, 0.5469], ["O", 0.0256, 0.1284, 0.6254], ["B", 0.4409, 0.2256, 0.7032], ["O", 0.2255, 0.2024, 0.4961], ["B", 0.9835, 0.3419, 0.5062], ["Hf", 0.4383, 0.7295, 0.6537], ["O", 0.779, 0.171, 0.5974], ["Hf", 0.0346, 0.8625, 0.5487], ["O", 0.6159, 0.5969, 0.4641], ["O", 0.6401, 0.7586, 0.5589], ["B", 0.3586, 0.6236, 0.5362], ["Hf", 0.0186, 0.5445, 0.8187], ["Hf", 0.7906, 0.4007, 0.793], ["Hf", 0.0854, 0.2761, 0.6543], ["B", 0.9004, 0.2961, 0.7042], ["O", 0.928, 0.3433, 0.9778], ["B", 0.7213, 0.2253, 0.719], ["O", 0.5669, 0.9445, 0.7319], ["O", 0.0043, 0.2656, 0.7164], ["O", 0.5493, 0.6854, 0.8653], ["O", 0.0354, 0.7485, 0.9457], ["O", 0.6969, 0.0862, 0.8716], ["O", 0.2826, 0.76, 0.6376], ["Hf", 0.2442, 0.0072, 0.5063], ["Hf", 0.112, 0.3667, 0.7542], ["B", 0.5662, 0.0779, 0.5155], ["O", 0.5901, 0.0436, 0.6329], ["Hf", 0.6997, 0.1057, 0.8102], ["O", 0.5291, 0.1653, 0.5407], ["Hf", 0.8328, 0.9735, 0.9013], ["O", 0.399, 0.874, 0.7009], ["Hf", 0.1191, 0.6036, 0.9141], ["O", 0.8937, 0.4384, 0.8466], ["O", 0.4363, 0.3308, 0.6996], ["O", 0.2763, 0.3821, 0.931], ["B", 0.2532, 0.1305, 0.767], ["O", 0.1157, 0.0241, 0.5521], ["O", 0.2803, 0.6633, 0.7832], ["O", 0.6799, 0.4911, 0.7604], ["O", 0.0226, 0.2446, 0.4858], ["O", 0.8437, 0.8869, 0.4365], ["O", 0.7854, 0.0861, 0.9435], ["O", 0.1211, 0.1766, 0.9741], ["O", 0.9699, 0.9356, 0.9336], ["O", 0.9469, 0.4357, 0.7721], ["O", 0.599, 0.3827, 0.6236], ["O", 0.8226, 0.2352, 0.8086], ["O", 0.7829, 0.6483, 0.8845], ["B", 0.8644, 0.8631, 0.4757], ["O", 0.1789, 0.9328, 0.6451], ["O", 0.9079, 0.9267, 0.5809], ["O", 0.1685, 0.5547, 0.855], ["B", 0.3845, 0.72, 0.7765], ["O", 0.2936, 0.4248, 0.7596], ["O", 0.1734, 0.8542, 0.5042], ["B", 0.1968, 0.8274, 0.6251], ["O", 0.5311, 0.0394, 0.8132], ["O", 0.5691, 0.9761, 0.5332], ["Hf", 0.6245, 0.6173, 0.5255], ["O", 0.6676, 0.3196, 0.4981], ["O", 0.3958, 0.3521, 0.5679], ["O", 0.8121, 0.2922, 0.8978], ["O", 0.133, 0.8048, 0.5927], ["O", 0.1661, 0.3897, 0.6929], ["B", 0.3265, 0.0637, 0.9041], ["O", 0.9836, 0.6455, 0.8764], ["O", 0.7142, 0.8614, 0.9217], ["O", 0.3437, 0.8703, 0.9901], ["O", 0.3495, 0.139, 0.7912], ["O", 0.7935, 0.599, 0.5272], ["B", 0.1145, 0.1782, 0.4837], ["O", 0.1745, 0.2073, 0.7617]]}, "structure_after_r2scan": {"lattice_angstrom": [[11.782, 0.0, 0.0], [0.0, 11.782, 0.0], [0.0, 0.0, 33.139]], "sites_fractional": [["Ga", 0.9842, 0.9865, 0.4411], ["In", 0.2956, 0.2894, 0.4461], ["Ga", 0.0024, 0.4926, 0.4415], ["In", 0.2218, 0.7419, 0.4562], ["Ga", 0.4918, 0.0053, 0.4419], ["In", 0.7118, 0.2337, 0.4524], ["Ga", 0.5055, 0.5027, 0.4401], ["In", 0.7199, 0.7214, 0.4362], ["As", 0.1242, 0.3686, 0.4011], ["As", 0.3882, 0.1374, 0.398], ["As", 0.1117, 0.8648, 0.4007], ["As", 0.3728, 0.6329, 0.4055], ["As", 0.6147, 0.369, 0.3985], ["As", 0.8726, 0.1347, 0.4058], ["As", 0.5984, 0.871, 0.3992], ["As", 0.8845, 0.6175, 0.3995], ["Ga", 0.9975, 0.2478, 0.3574], ["In", 0.2475, 0.9986, 0.3578], ["Ga", 0.9979, 0.7475, 0.3552], ["In", 0.251, 0.5029, 0.3566], ["Ga", 0.5018, 0.2525, 0.3527], ["In", 0.7485, 0.9988, 0.3589], ["Ga", 0.4891, 0.7451, 0.3555], ["In", 0.7492, 0.4951, 0.3549], ["As", 0.1151, 0.125, 0.3111], ["As", 0.385, 0.375, 0.3111], ["As", 0.1151, 0.625, 0.3111], ["As", 0.385, 0.875, 0.3111], ["As", 0.6151, 0.125, 0.3111], ["As", 0.885, 0.375, 0.3111], ["As", 0.6151, 0.625, 0.3111], ["As", 0.885, 0.875, 0.3111], ["Ga", 0.0, 0.0, 0.2666], ["In", 0.25, 0.25, 0.2666], ["Ga", 0.0, 0.5, 0.2666], ["In", 0.25, 0.75, 0.2666], ["Ga", 0.5, 0.0, 0.2666], ["In", 0.75, 0.25, 0.2666], ["Ga", 0.5, 0.5, 0.2666], ["In", 0.75, 0.75, 0.2666], ["As", 0.1151, 0.375, 0.2222], ["As", 0.385, 0.125, 0.2222], ["As", 0.1151, 0.875, 0.2222], ["As", 0.385, 0.625, 0.2222], ["As", 0.6151, 0.375, 0.2222], ["As", 0.885, 0.125, 0.2222], ["As", 0.6151, 0.875, 0.2222], ["As", 0.885, 0.625, 0.2222], ["Ga", 0.0, 0.25, 0.1778], ["In", 0.25, 0.0, 0.1778], ["Ga", 0.0, 0.75, 0.1778], ["In", 0.25, 0.5, 0.1778], ["Ga", 0.5, 0.25, 0.1778], ["In", 0.75, 0.0, 0.1778], ["Ga", 0.5, 0.75, 0.1778], ["In", 0.75, 0.5, 0.1778], ["As", 0.1151, 0.125, 0.1333], ["As", 0.385, 0.375, 0.1333], ["As", 0.1151, 0.625, 0.1333], ["As", 0.385, 0.875, 0.1333], ["As", 0.6151, 0.125, 0.1333], ["As", 0.885, 0.375, 0.1333], ["As", 0.6151, 0.625, 0.1333], ["As", 0.885, 0.875, 0.1333], ["Ga", 0.9994, 0.9929, 0.0886], ["In", 0.257, 0.2442, 0.09], ["Ga", 0.0023, 0.4986, 0.0878], ["In", 0.2546, 0.7457, 0.0864], ["Ga", 0.4992, 0.0012, 0.088], ["In", 0.756, 0.2486, 0.0889], ["Ga", 0.5021, 0.5028, 0.088], ["In", 0.7543, 0.7502, 0.0853], ["As", 0.1292, 0.3746, 0.0467], ["As", 0.3857, 0.1241, 0.0429], ["As", 0.1144, 0.8722, 0.0427], ["As", 0.3847, 0.6122, 0.0399], ["As", 0.632, 0.3881, 0.0455], ["As", 0.889, 0.1204, 0.044], ["As", 0.6169, 0.8845, 0.0395], ["As", 0.8941, 0.6209, 0.0391], ["Ga", 0.0205, 0.2419, 0.0059], ["In", 0.2321, 0.0128, 0.9969], ["Ga", 0.0556, 0.7046, 0.9992], ["In", 0.2667, 0.461, 0.9914], ["Ga", 0.5094, 0.2624, 0.0073], ["In", 0.7219, 0.048, 0.998], ["Ga", 0.4669, 0.777, 0.0035], ["In", 0.749, 0.5106, 0.9918], ["O", 0.2565, 0.6281, 0.5088], ["O", 0.7997, 0.7717, 0.4951], ["O", 0.3247, 0.5528, 0.5703], ["O", 0.7898, 0.3152, 0.7272], ["O", 0.8557, 0.4857, 0.94], ["Hf", 0.6228, 0.7221, 0.9126], ["O", 0.0465, 0.3959, 0.6075], ["O", 0.4132, 0.5534, 0.825], ["O", 0.4274, 0.5295, 0.897], ["O", 0.161, 0.8987, 0.941], ["O", 0.5985, 0.253, 0.8211], ["O", 0.1523, 0.5978, 0.9748], ["O", 0.1117, 0.5832, 0.4679], ["Hf", 0.2239, 0.398, 0.5785], ["B", 0.8721, 0.7084, 0.8723], ["O", 0.4836, 0.7589, 0.9461], ["O", 0.8762, 0.0951, 0.8522], ["O", 0.3703, 0.9625, 0.4717], ["O", 0.4547, 0.6743, 0.7566], ["Hf", 0.5776, 0.598, 0.7943], ["O", 0.1031, 0.3717, 0.8158], ["B", 0.1714, 0.548, 0.5016], ["O", 0.6758, 0.1494, 0.7443], ["O", 0.3557, 0.0544, 0.6324], ["Hf", 0.7456, 0.4696, 0.8904], ["B", 0.5133, 0.8581, 0.7047], ["O", 0.6784, 0.7292, 0.795], ["O", 0.4263, 0.3909, 0.4752], ["O", 0.4418, 0.6706, 0.527], ["Hf", 0.1918, 0.2096, 0.9212], ["Hf", 0.8178, 0.8084, 0.7983], ["Hf", 0.4376, 0.9895, 0.7673], ["O", 0.262, 0.0254, 0.7459], ["Hf", 0.1956, 0.0739, 0.6012], ["O", 0.2915, 0.4332, 0.6346], ["O", 0.3735, 0.9443, 0.8923], ["Hf", 0.9289, 0.2579, 0.8549], ["O", 0.4015, 0.8444, 0.7908], ["O", 0.4426, 0.5276, 0.6742], ["O", 0.433, 0.3696, 0.9762], ["O", 0.6117, 0.18, 0.9753], ["Hf", 0.2672, 0.4435, 0.8212], ["O", 0.8596, 0.82, 0.8574], ["Hf", 0.4803, 0.0077, 0.5884], ["O", 0.19, 0.2403, 0.6015], ["Hf", 0.2797, 0.0094, 0.6832], ["Hf", 0.3064, 0.4423, 0.698], ["O", 0.1338, 0.5576, 0.7677], ["B", 0.4532, 0.5862, 0.8629], ["O", 0.2507, 0.6945, 0.9065], ["O", 0.3063, 0.0792, 0.9419], ["O", 0.1081, 0.0678, 0.4665], ["B", 0.2163, 0.6255, 0.7513], ["O", 0.6753, 0.2189, 0.6793], ["B", 0.9529, 0.4193, 0.9466], ["O", 0.1869, 0.1435, 0.6731], ["O", 0.9293, 0.4212, 0.4826], ["O", 0.9591, 0.7078, 0.5336], ["O", 0.3648, 0.3368, 0.8514], ["O", 0.0471, 0.4485, 0.9257], ["O", 0.4473, 0.1012, 0.7084], ["O", 0.5543, 0.4821, 0.5546], ["O", 0.2639, 0.6054, 0.7134], ["B", 0.0502, 0.8655, 0.9353], ["O", 0.5557, 0.7739, 0.683], ["O", 0.4937, 0.207, 0.8992], ["O", 0.3249, 0.0352, 0.5588], ["Hf", 0.3213, 0.8248, 0.9303], ["O", 0.809, 0.0004, 0.6703], ["Hf", 0.4383, 0.3694, 0.9145], ["Hf", 0.4554, 0.4758, 0.6113], ["Hf", 0.8723, 0.0403, 0.6165], ["O", 0.4808, 0.6548, 0.6176], ["O", 0.9326, 0.6862, 0.7921], ["Hf", 0.6586, 0.0422, 0.6867], ["B", 0.8515, 0.6883, 0.5231], ["O", 0.7809, 0.968, 0.789], ["O", 0.462, 0.8463, 0.6001], ["O", 0.6166, 0.3773, 0.9159], ["O", 0.2941, 0.1273, 0.8753], ["B", 0.953, 0.3816, 0.5816], ["O", 0.673, 0.49, 0.8348], ["Hf", 0.5124, 0.335, 0.5258], ["Hf", 0.7389, 0.3059, 0.6236], ["O", 0.6625, 0.5881, 0.944], ["O", 0.1627, 0.452, 0.5229], ["O", 0.9461, 0.9211, 0.4954], ["Hf", 0.4572, 0.1866, 0.8388], ["Hf", 0.6645, 0.2018, 0.9153], ["B", 0.5216, 0.7479, 0.5952], ["O", 0.8446, 0.401, 0.5928], ["O", 0.0598, 0.2187, 0.8875], ["O", 0.8845, 0.3017, 0.6626], ["O", 0.5906, 0.0929, 0.4758], ["O", 0.9777, 0.3299, 0.5454], ["O", 0.0161, 0.1201, 0.6253], ["B", 0.4396, 0.2078, 0.7042], ["O", 0.2207, 0.2001, 0.4967], ["B", 0.9766, 0.3373, 0.5046], ["Hf", 0.4052, 0.6929, 0.6731], ["O", 0.7695, 0.162, 0.5978], ["Hf", 0.0372, 0.8539, 0.5488], ["O", 0.607, 0.6015, 0.4671], ["O", 0.617, 0.7363, 0.5733], ["B", 0.3459, 0.6184, 0.5373], ["Hf", 0.0115, 0.5519, 0.816], ["Hf", 0.7806, 0.413, 0.7898], ["Hf", 0.0739, 0.2662, 0.6529], ["B", 0.8875, 0.2945, 0.7036], ["O", 0.9363, 0.3347, 0.9737], ["B", 0.7086, 0.2322, 0.7189], ["O", 0.5751, 0.9338, 0.7277], ["O", 0.9862, 0.2579, 0.7188], ["O", 0.5344, 0.6707, 0.8616], ["O", 0.024, 0.7499, 0.9444], ["O", 0.675, 0.0786, 0.8725], ["O", 0.2658, 0.7458, 0.6464], ["Hf", 0.2431, 0.0047, 0.5065], ["Hf", 0.0964, 0.3539, 0.7548], ["B", 0.5664, 0.0781, 0.5175], ["O", 0.5851, 0.0313, 0.6357], ["Hf", 0.7162, 0.1127, 0.8126], ["O", 0.5209, 0.1662, 0.5403], ["Hf", 0.8207, 0.9776, 0.8961], ["O", 0.3946, 0.8742, 0.7048], ["Hf", 0.1078, 0.6081, 0.9114], ["O", 0.8861, 0.4454, 0.8443], ["O", 0.4274, 0.3115, 0.7008], ["O", 0.2644, 0.358, 0.9309], ["B", 0.25, 0.1277, 0.7677], ["O", 0.1118, 0.0176, 0.5524], ["O", 0.2599, 0.7127, 0.7739], ["O", 0.6595, 0.496, 0.7587], ["O", 0.0193, 0.2421, 0.4843], ["O", 0.8411, 0.8833, 0.4386], ["O", 0.7837, 0.0858, 0.9407], ["O", 0.127, 0.1622, 0.9757], ["O", 0.9672, 0.9348, 0.9229], ["O", 0.9398, 0.4474, 0.7689], ["O", 0.586, 0.3719, 0.6213], ["O", 0.8228, 0.2517, 0.8035], ["O", 0.7768, 0.6508, 0.882], ["B", 0.8614, 0.8611, 0.4778], ["O", 0.1755, 0.9262, 0.6436], ["O", 0.9114, 0.9143, 0.5829], ["O", 0.1596, 0.5487, 0.8533], ["B", 0.3736, 0.7426, 0.7737], ["O", 0.28, 0.4036, 0.761], ["O", 0.1737, 0.8501, 0.504], ["B", 0.1946, 0.816, 0.6264], ["O", 0.538, 0.0459, 0.8091], ["O", 0.5754, 0.9785, 0.5368], ["Hf", 0.6108, 0.6209, 0.5298], ["O", 0.6611, 0.3228, 0.5008], ["O", 0.3836, 0.3449, 0.5692], ["O", 0.8019, 0.2958, 0.8926], ["O", 0.1411, 0.7934, 0.5917], ["O", 0.148, 0.3795, 0.694], ["B", 0.3299, 0.0467, 0.9024], ["O", 0.9767, 0.6557, 0.8718], ["O", 0.7073, 0.8626, 0.9172], ["O", 0.3382, 0.86, 0.9902], ["O", 0.3509, 0.1437, 0.7893], ["O", 0.7806, 0.6047, 0.532], ["B", 0.1108, 0.1747, 0.4834], ["O", 0.1628, 0.1975, 0.7649]]}, "definitions": "The barrier for holes is the channel's valence edge less the insulator's, and that for electrons is the insulator's conduction edge less the channel's. By our own rule, the glass's valence edge passes over one filled level for every 20 anions, which in oxides usually puts it 0.2 to 0.7 eV under the highest, and with nitrogen can put it further. Its conduction edge passes over up to as many empty levels that are spread over fewer than ten atoms.", "run_times": ["r²SCAN and HSE06 on the channel's crystal in our DFT code (8 atoms): 279 s on 16 vCPUs (AMD EPYC).", "melt, quench and vibrations of the glass with PET-MAD, 6 runs (112 atoms): 1,293 to 2,456 s each on 4 vCPUs (AMD EPYC, Intel Xeon).", "r²SCAN relaxation of the glass in our DFT code, 6 runs (112 atoms): 254 to 1,064 s each on 16 vCPUs (AMD EPYC, Intel Xeon).", "levels of the glass in our DFT code, once with HSE06 and twice with dielectric-dependent PBE0, 6 runs (112 atoms): 406 to 943 s each on 16 vCPUs (AMD EPYC, Intel Xeon).", "melt and quench of the insulator on the channel with PET-MAD, 10 runs (254 atoms): 772 to 2,108 s each on 16 vCPUs (AMD EPYC, Intel Xeon).", "r²SCAN relaxation of the stack in our DFT code, 10 runs (254 atoms): 382 to 795 s each on 16 vCPUs (Intel Xeon)."]}